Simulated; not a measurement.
{"material": "R-3m PtCoO₂(0001) on P6₃/mcm Ti₅Si₃(0001)", "family": "joints between two conductors", "design": {"substrate": "Ti5Si3", "film": "PtCoO2", "fit": 1}, "method": "One abrupt interface between two stoichiometric slabs in vacuum, at 0 K, with the film strained to the substrate. Indices are on the axes of each space group's standard setting. Each crystal was relaxed beforehand in r²SCAN+rVV10 in VASP. The learned potential PET-MAD ranked its faces and endings, and with D3 chose the arrangement, and but for magnetic metals and some other magnets set the film's thinning and inner displacements and each slab's far face, which DFT holds as they are. r²SCAN+rVV10 in our DFT code (PAW, 480 eV, dipole correction) relaxed up to 6 Å on each side of the interface, and the same atoms of each slab alone, for up to three pairs of endings. The values are those of the pair with the highest work of separation less the cost of its two cuts, which is the potential's less what the bare slabs gain in DFT.", "check_against_measurements": {"summary": "The works were compared with published values for 30 pairs. The 6 pairs of solid elements, whose values rest on estimated surface energies, were 0.27 J/m² off (root mean square), but the 24 of a metal on a carbide, nitride or boride, mostly measured as liquid drops and then raised by 28% (the median by which the solid metals' calculated surface energies exceed their liquids' measured surface tensions), were 1.3 J/m² too high on average, and their differences hardly beat predicting none (1.15 against 1.26 J/m²). The work functions of 41 faces, nearly all of elements, were 0.31 eV off, and 0.11 eV too low on average. Works between other compounds, and the distance, are unchecked. About a fifth of the library was added after this comparison: most of its magnets, ordered alloys and semimetals, every crystal of over 24 atoms, and those with Pr, Nd or a noble gas.", "properties": {"work of separation": {"bar": "missed, with an error in a change of 1.18 J/m², against a bar of 0.45 and 1.44 for predicting no change", "least_change_taken_as_resolved": "1.45 J/m²"}, "contact potential": {"bar": "missed, with an error in a change of 0.41 eV, against a bar of 0.30 and 0.82 for predicting no change", "least_change_taken_as_resolved": "0.45 eV"}}}, "warnings": ["Nothing tests how far the two crystals would react in time, or whether this interface could be grown. Other faces, endings or oxygen contents can give very different values."], "caution": "Some of these results are doubtful; see the notes after them.", "substrate": {"formula": "Ti5Si3", "space_group": "P6_3/mcm", "lattice_lengths_A": [7.44, 7.44, 5.104], "face": "(0001)", "cells_in_the_ending": 1, "outer_planes_before_relaxing": "Ti, Ti₃Si₃ at 1.3 Å, Ti₂ at 2.6 Å (the cut goes through a plane of Ti₂, and leaves it partly filled, with Ti)", "on_the_relaxed_bare_face": "each element's outermost atom lies at a depth of 0.0 Å for Ti and 1.1 Å for Si", "bare_work_function_eV": 3.25}, "film": {"formula": "PtCoO2", "space_group": "R-3m", "lattice_lengths_A": [2.815, 2.815, 17.819], "face": "(0001)", "cells_in_the_ending": 1, "outer_planes_before_relaxing": "Pt, O at 2.0 Å, Co at 3.0 Å", "on_the_relaxed_bare_face": "each element's outermost atom lies at a depth of 0.0 Å for Pt, 2.1 Å for O and 3.0 Å for Co", "note": "The lattice lengths are the unstrained crystal's, and the bare levels the strained film's.", "bare_work_function_eV": 5.29}, "fit": "7 cells of PtCoO₂(0001) on 1 of Ti₅Si₃(0001), with [1-540] along [11-20], in 47.9 Å² and 96 atoms; the film is strained by −0.1% and −0.1% in the plane and +0.2% along its normal", "values": {"work_of_separation_J_per_m2": 6.78, "shortest_distance_across_A": 2.38, "contact_potential_eV": 2.04}, "standard_errors": {}, "definitions": {"work_of_separation_J_per_m2": "The energy to part the interface into two relaxed slabs, with the film still strained.", "shortest_distance_across_A": "The shortest distance between an atom of the substrate and one of the film.", "contact_potential_eV": "The film's work function less the substrate's, on the bare faces that join."}, "search": ["the learned potential PET-MAD, with D3's dispersion, relaxed 128 placings of 6 pairs of endings, and has a work of separation of 6.79 J/m² for this one", "Ti₅Si₃ ends, before relaxing and in one cell of its face, in Ti, Ti₃Si₃ at 1.3 Å, Ti₂ at 2.6 Å (the cut goes through a plane of Ti₂, and leaves it partly filled, with Ti)", "PtCoO₂ ends, before relaxing and in one cell of its face, in Pt, O at 2.0 Å, Co at 3.0 Å"], "other_endings": ["in the same DFT with Ti₅Si₃ ending in Ti₃Si₃, Ti₂ at 1.3 Å, Ti₃Si₃ at 2.6 Å, which ranks 0.38 J/m² behind: contact potential +0.87 eV and work of separation 6.34 J/m², with a bare work function of 4.41 eV for Ti₅Si₃ and Pt–Si nearest across (its joined cell's furthest atom, of Pt, moved 0.70 Å; less sure, for the start of a reaction or of mixing)", "in the same DFT with Ti₅Si₃ ending in Ti₂, Ti₃Si₃ at 1.3 Å, Ti₂ at 2.6 Å, which ranks 0.43 J/m² behind: contact potential +2.38 eV and work of separation 6.31 J/m², with a bare work function of 2.91 eV for Ti₅Si₃ and Pt–Si nearest across (its joined cell's furthest atom, of Pt, moved 1.84 Å; less sure, for a rearranged joined cell and the start of a reaction or of mixing)"], "bonding": "shortest distance across 2.38 Å (Pt–Ti, the film's atom first); contacts within 1.17 times their covalent radii and 0.7 Å of both atoms' shortest: Pt–Ti 39.6 per nm² at 2.38–3.08 Å, Pt–Si 18.8 per nm² at 2.46–2.72 Å", "structure": {"cell_A": [[7.44, 0.0, 0.0], [-3.72, 6.443, 0.0], [0.0, 0.0, 38.4]], "symbols": "Ti Ti Ti Ti Si Si Si Ti Ti Ti Ti Ti Si Si Si Ti Ti Ti Ti Ti Si Si Si Ti Ti Ti Ti Ti Si Si Si Ti Ti Ti Ti Ti Si Si Si Ti O Co O Pt O Co O Pt O Co O Pt O Co O Pt O Co O Pt O Co O Pt O Co O Pt O Co O Pt O Co O Pt O Co O Pt O Co O Pt O Co O Pt O Co O Pt O Co O Pt", "substrate_atoms": 40, "positions_from_the_learned_potential_A": [[3.72, 2.15, 7.44], [4.62, 4.86, 8.83], [5.61, 0.02, 8.83], [0.93, 1.57, 8.83], [5.95, 2.53, 8.59], [2.94, 0.02, 8.59], [2.27, 3.89, 8.6], [-0.0, 4.3, 9.77], [3.72, 2.15, 9.92], [6.51, 1.6, 11.19], [1.86, 0.0, 11.19], [2.8, 4.83, 11.19], [-2.24, 3.92, 11.21], [0.8, 6.42, 11.21], [1.45, 2.54, 11.21], [3.72, 2.15, 12.46], [-0.0, 4.29, 12.46], [4.65, 4.83, 13.74], [1.86, 6.44, 13.74], [0.93, 1.61, 13.74], [-1.46, 2.53, 13.74], [-0.8, 6.44, 13.74], [2.26, 3.92, 13.74], [-0.0, 4.3, 14.98], [3.72, 2.15, 15.03], [-0.92, 1.62, 16.32], [-1.86, 6.43, 16.31], [2.78, 4.84, 16.32], [5.16, 3.91, 16.28], [4.53, 0.02, 16.28], [1.48, 2.51, 16.27], [3.72, 2.15, 17.64], [0.0, 4.3, 17.41], [4.64, 4.82, 18.86], [5.57, 0.02, 18.86], [0.95, 1.61, 18.86], [5.97, 2.53, 18.85], [2.93, 0.0, 18.85], [2.26, 3.9, 18.85], [3.72, 2.15, 20.29], [0.53, 2.76, 30.96], [2.12, 2.45, 30.09], [3.72, 2.14, 29.09], [3.72, 2.14, 27.12], [3.72, 2.14, 25.12], [0.52, 2.76, 24.16], [2.12, 2.46, 23.22], [1.59, 2.73, 21.23], [5.31, 1.84, 30.96], [-0.54, 1.53, 30.09], [1.06, 1.22, 29.09], [1.06, 1.22, 27.12], [1.05, 1.21, 25.12], [5.32, 1.83, 24.16], [-0.55, 1.52, 23.17], [-0.79, 1.4, 20.93], [3.72, 6.44, 30.96], [-2.13, 6.13, 30.09], [-0.53, 5.82, 29.09], [-0.53, 5.82, 27.12], [-0.53, 5.83, 25.12], [3.72, 6.44, 24.14], [-2.12, 6.15, 23.17], [-2.12, 6.43, 20.92], [2.65, 0.92, 30.96], [4.25, 0.61, 30.09], [5.84, 0.3, 29.09], [5.84, 0.3, 27.12], [5.86, 0.3, 25.12], [2.65, 0.91, 24.16], [4.25, 0.6, 23.23], [4.27, 0.01, 21.23], [1.06, 5.52, 30.96], [2.65, 5.21, 30.09], [4.25, 4.9, 29.09], [4.25, 4.9, 27.12], [4.25, 4.91, 25.12], [1.07, 5.5, 24.16], [2.68, 5.2, 23.17], [2.9, 5.06, 20.93], [3.18, 3.68, 30.96], [4.78, 3.37, 30.09], [-1.07, 3.06, 29.09], [-1.07, 3.06, 27.12], [-1.07, 3.06, 25.12], [3.19, 3.68, 24.16], [4.79, 3.37, 23.22], [5.3, 3.7, 21.23], [-1.6, 4.6, 30.96], [-0.0, 4.29, 30.09], [1.59, 3.98, 29.09], [1.59, 3.98, 27.12], [1.6, 3.98, 25.12], [-1.58, 4.61, 24.16], [0.0, 4.29, 23.21], [0.0, 4.29, 19.81]], "relaxed_positions_A": [[3.72, 2.15, 7.44], [4.62, 4.86, 8.83], [5.61, 0.02, 8.83], [0.93, 1.57, 8.83], [5.95, 2.53, 8.59], [2.94, 0.02, 8.59], [2.27, 3.89, 8.6], [-0.0, 4.3, 9.77], [3.72, 2.15, 9.92], [6.51, 1.6, 11.19], [1.86, 0.0, 11.19], [2.8, 4.83, 11.19], [-2.24, 3.92, 11.21], [0.8, 6.42, 11.21], [1.45, 2.54, 11.21], [3.72, 2.15, 12.46], [-0.0, 4.29, 12.46], [4.65, 4.83, 13.74], [1.86, 6.44, 13.74], [0.93, 1.61, 13.74], [-1.46, 2.53, 13.74], [-0.8, 6.44, 13.74], [2.26, 3.92, 13.74], [-0.0, 4.3, 14.97], [3.72, 2.15, 15.03], [-0.92, 1.62, 16.32], [-1.86, 6.43, 16.32], [2.78, 4.84, 16.32], [5.15, 3.91, 16.28], [4.53, 0.02, 16.28], [1.48, 2.51, 16.28], [3.72, 2.15, 17.66], [0.0, 4.29, 17.39], [4.67, 4.81, 18.85], [5.56, -0.01, 18.85], [0.94, 1.64, 18.85], [5.96, 2.52, 18.89], [2.92, 0.02, 18.89], [2.28, 3.91, 18.89], [3.72, 2.14, 20.33], [0.53, 2.76, 30.99], [2.12, 2.45, 30.12], [3.72, 2.15, 29.12], [3.72, 2.14, 27.15], [3.72, 2.14, 25.15], [0.52, 2.76, 24.18], [2.12, 2.46, 23.24], [1.55, 2.77, 21.26], [5.31, 1.84, 30.99], [-0.53, 1.53, 30.12], [1.06, 1.23, 29.12], [1.06, 1.22, 27.15], [1.05, 1.22, 25.14], [5.32, 1.83, 24.19], [-0.56, 1.51, 23.18], [-0.8, 1.38, 20.97], [3.72, 6.44, 30.99], [-2.13, 6.14, 30.12], [-0.53, 5.83, 29.12], [-0.53, 5.83, 27.15], [-0.52, 5.83, 25.15], [3.72, 6.44, 24.16], [-2.13, 6.16, 23.18], [-2.12, 6.45, 20.97], [2.66, 0.92, 30.99], [4.25, 0.61, 30.12], [5.85, 0.31, 29.12], [5.85, 0.3, 27.15], [5.86, 0.29, 25.14], [2.65, 0.92, 24.19], [4.25, 0.6, 23.24], [4.27, -0.04, 21.26], [1.06, 5.52, 30.99], [2.66, 5.22, 30.12], [4.25, 4.91, 29.12], [4.25, 4.91, 27.15], [4.26, 4.92, 25.14], [1.07, 5.5, 24.18], [2.69, 5.2, 23.18], [2.93, 5.05, 20.97], [3.19, 3.68, 30.99], [4.78, 3.37, 30.12], [-1.06, 3.07, 29.12], [-1.06, 3.06, 27.15], [-1.07, 3.07, 25.15], [3.19, 3.68, 24.19], [4.79, 3.37, 23.24], [5.34, 3.71, 21.26], [-1.6, 4.6, 30.99], [-0.0, 4.29, 30.12], [1.59, 3.99, 29.12], [1.6, 3.99, 27.15], [1.59, 3.98, 25.15], [-1.58, 4.61, 24.18], [0.0, 4.29, 23.2], [0.0, 4.29, 19.76]], "largest_force_eV_per_A": 0.013}, "notes_on_the_results": {"warnings": ["The joined cell has rearranged, moving an atom of Pt in PtCoO₂ by 1.4 Å, and another search could end elsewhere.", "The crystals have begun to react or mix, and the values include that. These atoms have lost at least half of their shortest bonds to their own crystal, and are bonded to the other: 1 Pt of PtCoO₂ (from O to Ti)."]}, "run_times": ["structure search with the learned potential PET-MAD and D3 (96 atoms): 510 s on 16 vCPUs (AMD EPYC).", "r²SCAN+rVV10 relaxation of a slab in our DFT code, 7 runs (40 to 96 atoms): 70 to 316 s each on 16 vCPUs (AMD EPYC, Intel Xeon).", "r²SCAN+rVV10 single point of a slab in our DFT code, 7 runs (40 to 96 atoms): 40 to 346 s each on 16 vCPUs (AMD EPYC, Intel Xeon)."]}